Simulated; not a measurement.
{"formula": "RbKPbF6", "space_group": "P-31c", "property": "Bader charges", "method": {"name": "r²SCAN, with Bader's analysis of the density", "program": "our DFT code", "known_error": "In our tests on over 100 crystals, our DFT code's and VASP's mean charges of an element differed by 0.01 e in the median, and by about 0.3 e at most, in perchlorates, where our DFT code's match a calculation with all the electrons."}, "notes": ["A Bader charge is not an oxidation state: in a salt it's usually smaller, and in an alloy it also counts how the atoms share the space.", "Our own script averages the atoms' charges, and gives any maximum of the density on a bond between two like atoms of a non-metal or metalloid to those atoms.", "The values leave out spin–orbit coupling.", "The remaining notes are on the crystal's structure and ground state.", "The gap of a halide in r²SCAN is typically 25 to 35% too narrow, by our tests."], "structure": {"cell": {"a": 6.509, "c": 10.339}, "sites": [["Rb", "2b", 0, 0, 0], ["K", "2c", "1/3", "2/3", 0.25], ["Pb", "2d", "2/3", "1/3", 0.25], ["F", "12i", 0.0651, 0.4017, 0.6393]], "relaxed_in": "r²SCAN", "starting_structure": "a calculated one from the Alexandria database"}, "values": {"mean_charges_e": {"Rb": 0.93, "K": 0.91, "Pb": 2.49, "F": -0.72}, "mean_basin_volumes_Å3": {"Rb": 27.7, "K": 20.2, "Pb": 13.1, "F": 18.7}}, "ground_state": {"method": "r²SCAN", "program": "our DFT code", "energy_above_hull_meV_per_atom": 28, "magnetic_order": "none"}, "notes_on_the_results": {"notes": ["The basins leave out 9% of the cell, where the density is under 0.001 electrons per bohr³."]}, "run_times": {"this_property": ["Our DFT code, r²SCAN single point with Bader charges (18 atoms, 144 k-points): 30 s on 4 vCPUs (Intel Xeon)."]}}